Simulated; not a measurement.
{"formula": "WCrCo2", "space_group": "P4/mmm", "property": "optical response and colour of a metal", "method": {"name": "r²SCAN", "program": "dft", "known_error": "In our tests on 21 metals, its reflectance near 633 nm missed the measured one by 4 percentage points in the median, but by 19 to 28 in copper, TiN and AuAl₂, and in an earlier test by 38 in VN."}, "notes": ["The spectrum is that of independent particles, without local fields or spin–orbit coupling. The free electrons' damping isn't calculated, but taken as 0.1 eV. The transitions between bands are smeared by 0.1 eV, and their lifetimes, which would smooth peaks and dips, are left out.", "A reflectance is a flat surface's at normal incidence, and the colour is that of its mirror reflection in daylight. They and ε are means over polarisations. The film is free-standing and has that mean ε, and the sunlight is AM1.5G. The sphere is far smaller than the wavelength, and a value for a range is a mean over photon energy.", "These are the figures of the magnetic order that is given, and can change much with that order. The plasma energy and colour can be far off if the moments are false.", "The lowest plasmon is taken as the first energy at which ε₁ rises through zero with an ε₂ under 2, or under 5 if that zero is sharp. The strongest peak of energy loss can lie far higher. Over 8 eV ε₁ often grazes zero, so the plasmon can be many eV wide, and another zero could have counted. Its energy hasn't been tested against measurement.", "The remaining notes are on the crystal's structure and ground state.", "r²SCAN puts the magnetic metals Cr, Fe and Co too low in energy beside many of their compounds, so one that has been made can seem unstable, most of all where that element is among its competing phases.", "r²SCAN can give a metal moments that are too large, or that the real one lacks, and can choose the wrong order."], "structure": {"cell": {"a": 3.625, "c": 3.602}, "sites": [["W", "1a", 0, 0, 0], ["Cr", "1c", 0.5, 0.5, 0], ["Co", "2e", 0, 0.5, 0.5]], "relaxed_in": "r²SCAN", "starting_structure": "a calculated one from the Alexandria database"}, "values": {"unscreened_plasma_energy_of_free_electrons_eV": 4.93, "least_unscreened_plasma_energy_over_polarisations_eV": 4.69, "polarisation_of_plasmon_and_onset": "along c", "lowest_plasmon_eV": 16.93, "interband_onset_eV": null, "reflectance_percent": {"450 nm": 62, "550 nm": 65, "633 nm": 64, "650 nm": 64}, "permittivity_at_633_nm": {"ε1": 2.2, "ε2": 41}, "interband_ε2": {"0.5 eV": 48, "0.75 eV": 54, "1 eV": 49, "1.25 eV": 53, "1.5 eV": 48, "2 eV": 40, "3 eV": 26, "5 eV": 11}, "colour_CIELAB": {"L*": 84, "a*": -2, "b*": 2, "C*": 3}, "sunlight_absorbed_by_an_opaque_piece_percent": 35, "daylight_through_a_10_nm_film_percent": 10, "width_of_hyperbolic_range_eV": 0.0, "absorption_of_a_small_sphere_in_water_um2_per_um3": {"400 to 700 nm": 8.0, "700 to 1350 nm": 2.8}, "mean_interband_ε2_from_800_to_2500_nm": 51}, "ground_state": {"method": "r²SCAN", "program": "dft", "energy_above_hull_meV_per_atom": 225, "magnetic_order": "antiferromagnetic"}, "notes_on_the_results": {"notes": ["The free electrons' plasma energy is 4.93 eV (4.7 across c and 5.4 along c). The plasmon is given for light polarised along c, where the crystal conducts best. That polarisation's ε₁ first rises through zero at 0.96 eV, but with an ε₂ of 39 that is too damped to count as a plasmon. The lowest zero that is sharp, or has little loss, is the plasmon at 16.93 eV.", "Up to 8 eV, the mean ε₂ of the transitions between bands has a local peak of 56 at 0.8 eV. For light polarised along c, the ε₂ of the transitions between bands is already over 1 at 0.3 eV, the lowest energy that is looked at, so no onset is given. A clear window, in which it stays under 1 just above the plasmon, is looked for only where the plasmon lies under 5 eV.", "At 633 nm, depending on the polarisation, it reflects 65% across c and 60% along c, a contrast of 5 points.", "The absorption of a small sphere of it in water has no strong, clear peak between 0.5 and 5 eV, but rises to 39 μm² per μm³ by 5 eV. The sphere's plasmon needs ε₁ near −3.5 and a small ε₂.", "From 0.54 eV to 0.96 eV, ε₁ is negative for one polarisation and positive for another, and that is the widest of several such stretches. But to count as hyperbolic it has to be larger in size than ε₂ in both, and no such range is 0.05 eV wide. Within that stretch it comes nearest at 0.67 eV, where ε is 19 + 62i across c and −16 + 50i along c."]}, "run_times": {"this_property": ["r²SCAN single point with independent-particle optics (8 atoms, 10×10×10 k-mesh, 135 bands, k·p interpolation between the k-points, spin-polarised): 7.7 min on 4 vCPUs (Intel Xeon)."]}}